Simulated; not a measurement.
{"formula": "ErMnSi", "space_group": "Pnma", "property": "Bader charges", "method": {"name": "r²SCAN, with Bader's analysis of the density", "program": "our DFT code", "known_error": "In our tests on ten compounds of lanthanides with 4f in the core, our DFT code's charge on the lanthanide was 0.03 to 0.08 e higher than VASP's, and no other element's differed by more."}, "notes": ["A Bader charge is not an oxidation state: in a salt it's usually smaller, and in an alloy it also counts how the atoms share the space.", "Our own script averages the atoms' charges, and gives any maximum of the density on a bond between two like atoms of a non-metal or metalloid to those atoms.", "Electrons between the atoms, as in an electride, count as an atom's unless the density has a maximum there.", "The remaining notes are on the crystal's structure and ground state.", "Er is calculated as trivalent, with its 4f electrons held in the core, so their moment and levels are left out. Its PAW file is pslibrary's, regenerated with an added f projector that was set by agreement with VASP.", "A non-collinear magnetic order, of which none was calculated, may be lower.", "r²SCAN can give a metal moments that are too large, or that the real one lacks, and can choose the wrong order.", "r²SCAN's large moments on Mn made several metals' volumes over 5% too large in our tests."], "caution": "The crystal's structure or ground state is in some doubt; see the notes after the results.", "values": {"mean_charges_e": {"Er": 1.47, "Mn": 0.14, "Si": -1.62}, "mean_basin_volumes_Å3": {"Er": 16.1, "Mn": 15.6, "Si": 23.8}}, "structure": {"cell": {"a": 6.892, "b": 4.083, "c": 7.892}, "sites": [["Er", "4c", 0.0188, 0.25, 0.184], ["Mn", "4c", 0.1454, 0.25, 0.563], ["Si", "4c", 0.2777, 0.25, 0.8848]], "relaxed_in": "r²SCAN", "starting_structure": "a calculated one from the Materials Project"}, "ground_state": {"method": "r²SCAN", "program": "our DFT code", "energy_above_hull_meV_per_atom": 0, "magnetic_order_without_4f_moments": "antiferromagnetic"}, "notes_on_the_results": {"notes": ["The remaining notes are on the crystal's structure and ground state.", "Learned potentials relaxed some other structures of this formula and put them higher, and DFT didn't calculate them, so one may still be lower."]}, "run_times": {"this_property": ["Our DFT code, r²SCAN single point with Bader charges (12 atoms, 400 k-points, spin-polarised): 67 s on 16 vCPUs (AMD EPYC)."]}}